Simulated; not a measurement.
{"formula": "MoFeNi2", "space_group": "I4/mmm", "property": "relaxed structure and formation energy", "method": {"name": "r²SCAN", "program": "dft", "known_error": "On magnetic metals in our tests, it missed measured formation enthalpies by 0.08 eV per atom and volumes by 2% on average. Its competing phases and elements may have used any of our builds. Put on one zero, their energies agreed within 0.13 meV per atom in nine of ten, but about one magnetic run in fifty ended in another state."}, "notes": ["A learned potential took the relaxation's first steps, and DFT finished it. No distortion of lower symmetry was looked for, except any that an order of spins or orbitals brings, so the crystal may be unstable against one.", "The hull is built from a list of measured and predicted phases of these elements, in the same method. Most of those were relaxed by a learned potential and then loosely by DFT, which in a few left the potential's cell as it was.", "In our tests the cohesive energies of 22 transition metals missed by 0.4 eV per atom on average, and a compound carries its elements' errors in proportion.", "The states at the Fermi level are averaged over about 0.1 eV.", "The formation energy is relative to bcc Mo, ferromagnetic bcc Fe and ferromagnetic fcc Ni.", "Our list of phases has no other structure of this formula, so none was compared.", "r²SCAN puts the magnetic metals Cr, Fe and Co too low in energy beside many of their compounds, so one that has been made can seem unstable, most of all where that element is among its competing phases. In our tests, the formation energies of CoSb, Co₂P, Zr₂Co, HfCo₂, FeGe, FeSi and Cr₃Si lay about 0.1 to 0.2 eV per atom above measured ones, but those of Pt's alloys with Cr or Fe (CrPt₃, FePt, FePt₃ and Fe₃Pt) lay about as far below.", "r²SCAN can give a metal moments that are too large, or that the real one lacks, and can choose the wrong order."], "structure": {"cell": {"a": 3.615, "c": 7.326}, "sites": [["Mo", "2a", 0, 0, 0], ["Fe", "2b", 0, 0, 0.5], ["Ni", "4d", 0, 0.5, 0.25]], "relaxed_in": "r²SCAN", "before_relaxation": {"source": "a calculated one from the Alexandria database", "space_group": "I4/mmm", "cell": {"a": 3.57, "c": 7.564}, "sites": [["Mo", "2a", 0, 0, 0], ["Fe", "2b", 0, 0, 0.5], ["Ni", "4d", 0, 0.5, 0.25]]}}, "values": {"formation_energy_eV_per_atom": 0.057, "energy_above_hull_meV_per_atom": 149, "cohesive_energy_eV_per_atom": 4.84, "band_gap_eV": 0.0, "states_at_fermi_level_per_eV_per_atom": 0.69, "unenhanced_sommerfeld_coefficient_mJ_per_K2_per_mol_of_atoms": 1.63, "density_g_per_cm3": 9.34, "volume_Å3_per_atom": 11.97, "magnetic_order": "ferrimagnetic", "kind_of_order_is_decided_in_this_method": true, "net_moment_μB_per_formula_unit": 1.74, "dimensions_of_bonding": 3, "is_polar": false, "nearest_neighbours_Å": {"Mo–Fe": 2.56, "Ni–Ni": 2.56}, "neighbours": {"Mo": "4 Fe at 2.56 Å and 8 Ni at 2.57 Å [cuboctahedron]", "Fe": "4 Mo at 2.56 Å and 8 Ni at 2.57 Å [cuboctahedron]", "Ni": "4 Ni at 2.56 Å, 4 Mo at 2.57 Å and 4 Fe at 2.57 Å [cuboctahedron]"}, "shortest_distances_of_other_pairs_Å": {"Mo–Mo": 3.62, "Fe–Fe": 3.62}, "lowest_mixture_of_other_formulas": [{"formula": "FeNi3", "space_group": "Pm-3m", "share_of_atoms": 0.5, "formation_energy_eV_per_atom": -0.13, "structure_is_from": "the Materials Project"}, {"formula": "FeNi", "space_group": "P4/mmm", "share_of_atoms": 0.25, "formation_energy_eV_per_atom": -0.105, "structure_is_from": "the Materials Project"}, {"formula": "Mo", "share_of_atoms": 0.25}], "energy_above_that_mixture_meV_per_atom": 149}, "run_times": {"relaxation_and_ground_state": ["The learned potential PET-OMat, first guess at the structure, which DFT may not use (4 atoms): 8 s on 4 vCPUs (AMD EPYC).", "r²SCAN single point, 2 runs (4 atoms, spin-polarised): 11 s (200 k-points) and 17 s (800 k-points, light settings) on 4 vCPUs (AMD EPYC).", "r²SCAN relaxation (4 atoms, 864 k-points, spin-polarised, 7 steps): 17 s on 4 vCPUs (AMD EPYC).", "r²SCAN relaxation, 5 runs (spin-polarised): from 13 s (8 atoms, 384 k-points, 6 steps) to 50 s (16 atoms, 484 k-points, 4 steps) on 16 vCPUs (AMD EPYC), summing to 2.0 min.", "r²SCAN single point, 10 runs: from 5 s (4 atoms, 800 k-points, light settings) to 30 s (8 atoms, 968 k-points, spin-polarised) on 4 vCPUs (AMD EPYC), summing to 2.4 min.", "r²SCAN single point, 5 runs (spin-polarised): from 11 s (8 atoms, 500 k-points, light settings) to 30 s (16 atoms, 484 k-points) on 16 vCPUs (AMD EPYC), summing to 95 s.", "r²SCAN single point with band energies (4 atoms, 4,500 k-points, bands at 392 k-points, spin-polarised): 13 s on 16 vCPUs (AMD EPYC).", "Together these used 75 vCPU-minutes."]}}